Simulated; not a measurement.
{"formula": "Cs2PbCl6", "space_group": "Fm-3m", "property": "effective masses", "method": {"name": "r²SCAN+rVV10 without spin–orbit coupling or phonons, as the bare bands' conductivity masses, averaged over each edge's carriers at 300 K", "program": "The DFT code and BoltzTraP2 26.3.1", "known_error": "In our tests against HSE06 with spin–orbit coupling, r²SCAN's mean masses were 8% off for the electrons of 12 semiconductors and 13% off for the holes of nine, which were mostly too light."}, "notes": ["The distance to the next band is the least at one k-point, among the states within 0.1 eV of the edge.", "Spin–orbit coupling splits a degenerate valence top, and in our tests on nine cubic crystals made the holes' density-of-states mass 1.8 times lighter.", "The remaining notes are on the crystal's structure and ground state.", "The gap of a halide in r²SCAN+rVV10 is typically 25 to 35% too narrow, by our tests."], "values": {"electron_mass_mₑ": 0.5, "electron_density_of_states_mass_mₑ": 0.48, "effective_density_of_conduction_states_at_300_K_per_cm3": 8.2e+18, "conduction_bottom_at": "Γ", "distance_to_the_next_conduction_band_eV": "over 5", "hole_mass_mₑ": 2.5, "hole_density_of_states_mass_mₑ": 8.7, "effective_density_of_valence_states_at_300_K_per_cm3": 6.5e+20, "valence_top_at": "Γ", "distance_to_the_next_valence_band_eV": 0.0}, "structure": {"cell": {"a": 10.363}, "sites": [["Cs", "8c", 0.25, 0.25, 0.25], ["Pb", "4a", 0, 0, 0], ["Cl", "24e", 0.2454, 0, 0]], "relaxed_in": "r²SCAN+rVV10", "starting_structure": "a measured one from the Crystallography Open Database"}, "ground_state": {"method": "r²SCAN+rVV10", "program": "dft", "energy_above_hull_meV_per_atom": 0, "magnetic_order": "none"}, "notes_on_the_results": {"notes": ["Electrons, whose edge lies at Γ: 0.50 mₑ in all directions. Their density-of-states mass, with all bands and valleys, is 0.48 mₑ. At the edge's own wavevector, the next band lies 5.24 eV higher. Among the states within 0.1 eV of the edge, that vertical distance falls to about 5.15 eV.", "Three bands meet at the valence top."]}, "run_times": {"this_property": ["r²SCAN+rVV10 single point with band energies, 2 runs (9 atoms, 4×4×4 k-mesh): 6 s (bands at 3 k-points) and 8 s (bands at 16 k-points) on 4 vCPUs (AMD EPYC).", "r²SCAN+rVV10 single point with band energies, 4 runs (9 atoms, 4×4×4 k-mesh): from 8 s (bands at 189 k-points) to 12 s (bands at 320 k-points) on 16 vCPUs (AMD EPYC), summing to 39 s.", "BoltzTraP2, band interpolation and Boltzmann transport (9 atoms, 9 bands, 264 irreducible k-points): 10 s on 4 vCPUs (AMD EPYC).", "Together these used 12 vCPU-minutes."]}}